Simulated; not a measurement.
{"formula": "Ag6NpCl12", "space_group": "R-3", "property": "orbital make-up of the electronic states", "method": {"name": "r²SCAN+U (U = 1 eV on Np), with Löwdin's projections of the states", "program": "dft", "known_error": "We haven't tested it with a U on an f shell, and without a U another choice of orbitals often changes a share by 10 to 60% of itself, and typically moves a centre by 0.1 eV, or by 0.3 for an early metal's d and 0.7 for a metal's p."}, "notes": ["The DFT code projects the states on free atoms' orbitals, made orthogonal by Löwdin's method, and our own script averages over energy, so counts and shares are approximate.", "A shell's centre is the mean energy of the middle 80% of its filled states, over all its element's atoms, and its marks are the means around their 10% and 90% points. Its count includes its share of the bonds, so a formally empty shell has one too.", "Energies are from the Fermi level, and states are counted down to −12 eV, or −17 for Np 6d and Cl 3p. A shell may have gaps between its marks, so its centre is a mean and needn't be a level. Weight in a distant band can pull a mark far out, and the centre too.", "The U lowers the filled states of the shell that it acts on and raises the empty ones, so these figures depend on its size.", "In reality the 5f states of Np are much changed by spin–orbit coupling and by correlation, which are left out, so their figures are only a rough guide.", "Densities of states are of both spins, and are converged to about 5%, except beside narrow peaks and in dips. Those at the Fermi level are averaged over about 0.1 eV, so beside a steep edge they take in its tail.", "The rest of the states lies in shells that aren't named, such as most elements' outer s, or in no orbital, as between the atoms. Most metals' empty p shells aren't projected on, so their neighbours' counts and shares take in part of that weight.", "The d shell of Np is wide enough to take in part of the neighbours' states, so its weight in the filled states and at the Fermi level can be too high.", "The remaining notes are on the crystal's structure and ground state.", "The ground state's moments on neptunium are the spins alone, without the orbital moments that spin–orbit coupling brings. The real moments on neptunium, and their order, may be quite different, or they may vanish.", "r²SCAN+U can choose the wrong magnetic order, or give one to a crystal that really has none."], "caution": "The crystal's structure or ground state is in some doubt; see the notes after the results.", "values": {"filled_shells": {"Ag 4d": {"electrons_per_atom": 9.8, "centre_eV": -2.62, "lower_mark_eV": -4.2, "upper_mark_eV": -1.1}, "Np 6d": {"electrons_per_atom": 2.1, "centre_eV": null, "lower_mark_eV": null, "upper_mark_eV": -2.1}, "Np 5f": {"electrons_per_atom": 3.8, "centre_eV": -1.88, "lower_mark_eV": -3.2, "upper_mark_eV": -1.1}, "Cl 3p": {"electrons_per_atom": 5.4, "centre_eV": -2.9, "lower_mark_eV": -4.6, "upper_mark_eV": -1.0}}, "states_at_the_fermi_level_per_eV_per_atom": 0.26, "mean_states_per_eV_per_atom_in_ranges_from_the_fermi_level": {"−1.5 to 0 eV": 0.84, "−0.3 to 0 eV": 0.28, "0 to 0.3 eV": 0.35, "0 to 1.5 eV": 0.18}, "shares_at_the_fermi_level_percent": {"Cl 3p": 54, "Ag 4d": 43, "Np 5f": 1, "the rest": 2}, "states_at_the_fermi_level_per_eV_per_atom_of_its_element": {"Ag 4d": 0.35, "Np 6d": 0.021, "Np 5f": 0.045, "Cl 3p": 0.22}}, "structure": {"cell": {"a": 11.512, "c": 12.516}, "sites": [["Ag", "18f", 0.0048, 0.2473, 0.6342], ["Np", "3a", 0, 0, 0], ["Cl", "18f", 0.0031, 0.1892, 0.376], ["Cl", "18f", -0.0045, 0.1818, 0.8775]], "relaxed_in": "r²SCAN+U (U = 1 eV on Np)", "starting_structure": "a calculated one from the Alexandria database"}, "ground_state": {"method": "r²SCAN+U", "program": "dft", "energy_above_hull_meV_per_atom": 22, "magnetic_order": "ferromagnetic", "kind_of_order_is_decided_in_this_method": false}, "notes_on_the_results": {"notes": ["Part of Np 6d lies far down, among the s bands, which pull its lower mark down to −15.3 eV, and can pull its centre too, which comes out at −5.77 eV, so neither is given as a value.", "Within 1.5 eV of the Fermi level the density of states, per eV and atom and averaged over about 0.1 eV, is highest (1.97) at −1.35 eV. Unaveraged, it is under 0.002, as in a gap or a very light band, from about +0.28 to +1.23 eV.", "The remaining notes are on the crystal's structure and ground state.", "The magnetic order is undecided, since the lowest states are too close to rank with confidence. The spins lie 7.8 Å or more apart and hardly couple, so they would be paramagnetic at all but the lowest temperatures.", "The electrons with a U may settle in several states, and this is the lowest that a search found in this cell.", "The ground state's Fermi level lies about 0.3 eV below a gap of about 1.0 eV, with 2 holes between them for every 19 atoms.", "The crystal comes out as a metal with its U, which suits insulators: a U favours moments, and an order of charges or orbitals that would open a gap can be missed."]}, "run_times": {"this_property": ["r²SCAN+U single point with density of states (19 atoms, 5×5×5 k-mesh, 9×9×9 k-mesh for the density of states, spin-polarised): 2.5 min on 16 vCPUs (Intel Xeon)."]}}